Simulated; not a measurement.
{"film": "amorphous silicon oxycarbide with 9% C and no H", "gas": "HCl", "method": "Plane-wave PAW DFT in VASP 6.6.1, at Γ, in fixed periodic cells with one neutral molecule or atom of the gas. The learned potential PET-MAD-S 1.6, with D3, proposed the sites and paths, and chose the optimiser's steps. Any structure here was then relaxed on r²SCAN+rVV10's own forces, with a cutoff of 400 eV and VASP's standard PAW datasets for most non-metals. Those settings also gave the vibrations, and leave multiple bonds such as N₂'s about 1% too long. Energies are single points at those structures, with more accurate datasets and a cutoff of 600 eV, in r²SCAN+rVV10, rev-vdW-DF2, PBE0-D3(BJ) and r²SCAN. The last lacks long-range dispersion, and any of them may prefer another site or path than the first's. Spin is assumed to be absent. Energies have no zero-point or thermal term, unless they say so.", "cells": "The film is modelled by 5 periodic cells, with no surface, which were chosen from 12 for a low energy and a wide gap. Each was built from chosen groups, with no dangling bond, by Wooten, Winer and Weaire's bond switching on our own rough springs, at a chosen 2.3 g/cm³, so its chemistry is assumed, and a deposited film has more defects. The learned potential PET-MAD-S 1.6 then relaxed each, with or without a brief anneal, and kept whichever of 50 or more local disturbances lowered it, and r²SCAN+rVV10 relaxed it to zero stress. This case tried 5 of them, with their atoms relaxed again in VASP.", "check_against_measurements": "This case has no verdict of its own. r²SCAN+rVV10's medians, with zero-point energy, were compared with measurements by marks that were set beforehand. For He, Ne, H₂, O₂, Ar and N₂ in plain, melt-quenched amorphous SiO₂ they're 0.07 eV from silica glass's heats of solution on average, and five bind too strongly. That passes the mark of 0.1 eV, but is 64% of their mean size, so it shows little more than that they're small. SiO₂ of ordinary density that was built by bond switching does the same.", "known_errors": "These are in r²SCAN+rVV10, with percentages of the values' mean size. A case's cells scatter by 0.12 eV (33%) on average, as a standard deviation, so a median of five is itself rough. In cells of 22 films, nearly all of light elements, eight k-points, relaxing at the final settings, or single points in a second code (our DFT code) each moved the value by at most 0.006 eV (under 2%) on average, as did eight copies of the cell with one molecule, in the learned potential. A harder search from another seed found a site more than 0.05 eV lower in 1 of 30 cells, by 0.38 eV (57% of that one).", "film_alone": {"atoms_in_a_cell": {"Si": 42, "C": 10, "O": 64}, "density_g_per_cm3": 2.39, "median_gap_at_Γ_eV": {"r²SCAN+rVV10": 5.06, "rev-vdW-DF2": 4.44, "PBE0-D3(BJ)": 6.71, "r²SCAN": 5.12}}, "definitions": "A cell's energy of solution is that of moving one molecule or atom from the vacuum to the lowest site found in that cell, and is negative where it binds. The gas has to stay whole, with no new covalent bond, though it may bind to a metal's ion, and H₂O, NH₃, HF and H₂ to any cation. The potential relaxed it from dozens of starts in each cell, and r²SCAN+rVV10 from the lowest few of those. A real film also has rare sites that cells so small lack, which could hold the first of a gas more tightly. The gas's vibrations are harmonic, with the film held. One whose force constant is negative or under 0.05 eV/Å² is listed as soft, and is raised to that wherever it's used. The film's strain energy is that of its atoms as they stand, with the gas taken away, minus the relaxed film's. Two of the film's atoms count as bonded up to 0.33 Å beyond their covalent radii's sum, but not a metal to a metal, Si or Ge, nor two cations that only share an edge. A bond is listed as broken or made only if their distance also changes by more than 0.5 Å.", "cells_with_a_value": 5, "doubts": ["Some of these results are doubtful; see the notes after them."], "free_gas_in_r²SCAN+rVV10": {"bonds_Å": [1.277], "wavenumbers_per_cm": [2950]}, "median_energy_of_solution_eV": {"r²SCAN+rVV10": -0.49, "rev-vdW-DF2": -0.48, "PBE0-D3(BJ)": -0.48, "r²SCAN": -0.23}, "methods_with_dispersion_agree": {"on_the_sign": true, "spread_eV": 0.01, "as_a_percent_of_r²SCAN+rVV10's": 2}, "r²SCAN+rVV10's_median_with_the_gas's_zero-point_energy_eV": -0.45, "by_cell": {"cell 1": {"energy_above_the_free_gas_eV": {"r²SCAN+rVV10": -0.49, "rev-vdW-DF2": -0.48, "PBE0-D3(BJ)": -0.48, "r²SCAN": -0.23}, "r²SCAN+rVV10": {"zero-point_energy_above_the_free_gas's_eV": 0.04, "gas's_wavenumbers_per_cm": [50, 60, 80, 300, 400, 2780], "gas's_bonds_Å": [1.291], "nearest_contacts_Å": "H···O 2.03, H···O 2.89, H···O 2.91, H···Si 3.05, H···Si 3.26, H···O 3.38", "gas's_Bader_charge": 0.0, "from_its_centre_to_the_untouched_film's_nearest_atom_Å": 3.26, "film's_largest_move_Å": "O 0.03", "film's_strain_energy_eV": 0.02, "film's_bonds_changed": "none", "gas's_atoms_from_its_centre_Å": "Cl 0.01 -0.03 0.01; H -0.26 1.18 -0.33", "film's_atoms_within_4_Å_of_that_centre": "O -0.05 3.14 -0.82; O 1.57 2.84 1.20; O -3.09 1.64 0.03; O 2.62 0.64 2.29; O -1.65 0.32 3.12; O 2.34 -2.00 1.77; O 2.33 -0.56 -2.66; O -3.06 -0.11 -2.03; O 3.68 0.17 -0.46; O 0.87 -0.72 3.60; Si 2.41 -0.84 2.94; Si 3.39 0.47 -2.03; Si 2.15 2.17 2.56; Si -0.18 0.48 3.96"}}, "cell 2": {"energy_above_the_free_gas_eV": {"r²SCAN+rVV10": -0.44, "rev-vdW-DF2": -0.41, "PBE0-D3(BJ)": -0.43, "r²SCAN": -0.19}, "r²SCAN+rVV10": {"zero-point_energy_above_the_free_gas's_eV": 0.05, "gas's_wavenumbers_per_cm": [40, 60, 100, 360, 440, 2750], "gas's_bonds_Å": [1.292], "nearest_contacts_Å": "H···O 1.96, H···O 2.83, H···O 2.83, H···Si 3.00, H···Si 3.05, Cl···O 3.15", "gas's_Bader_charge": -0.01, "from_its_centre_to_the_untouched_film's_nearest_atom_Å": 3.16, "film's_largest_move_Å": "O 0.03", "film's_strain_energy_eV": 0.02, "film's_bonds_changed": "none", "gas's_atoms_from_its_centre_Å": "Cl 0.01 0.03 -0.01; H -0.24 -1.21 0.22", "film's_atoms_within_4_Å_of_that_centre": "O -1.06 2.62 -1.46; O -0.91 -3.00 0.66; O 0.85 -2.38 -2.11; O -3.07 -1.00 -1.37; O -0.73 0.43 3.50; O -3.47 0.06 1.13; O 1.62 -3.34 0.29; Si -0.86 2.12 -3.03; O 2.62 -0.05 -2.86; O -1.74 -2.08 2.89; Si 2.01 -3.17 -1.29; O 0.72 1.82 -3.48"}}, "cell 3": {"energy_above_the_free_gas_eV": {"r²SCAN+rVV10": -0.55, "rev-vdW-DF2": -0.51, "PBE0-D3(BJ)": -0.54, "r²SCAN": -0.31}, "r²SCAN+rVV10": {"zero-point_energy_above_the_free_gas's_eV": 0.05, "gas's_wavenumbers_per_cm": [50, 50, 130, 500, 630, 2450], "gas's_bonds_Å": [1.314], "nearest_contacts_Å": "H···O 1.70, H···O 2.87, H···Si 2.95, H···Si 2.99, H···O 3.12, Cl···O 3.19", "gas's_Bader_charge": -0.03, "from_its_centre_to_the_untouched_film's_nearest_atom_Å": 2.96, "film's_largest_move_Å": "O 0.04", "film's_strain_energy_eV": 0.04, "film's_bonds_changed": "none", "gas's_atoms_from_its_centre_Å": "Cl 0.03 -0.01 0.02; H -1.05 0.43 -0.59", "film's_atoms_within_4_Å_of_that_centre": "O -2.39 1.02 -1.44; O 1.91 -2.01 1.64; O 3.38 -1.08 -0.50; O -1.12 -2.53 -2.31; O 0.02 3.00 -2.01; O -1.11 0.05 -3.44; O 1.16 -1.34 -3.15; O 0.33 3.56 0.58; O 2.03 1.00 -2.83; Si -0.43 -1.43 -3.34; O 2.45 2.61 -0.99; Si 1.08 3.49 -0.88; Si 3.36 -1.65 1.02; O -0.32 -3.13 2.42"}}, "cell 4": {"energy_above_the_free_gas_eV": {"r²SCAN+rVV10": -0.48, "rev-vdW-DF2": -0.43, "PBE0-D3(BJ)": -0.47, "r²SCAN": -0.23}, "r²SCAN+rVV10": {"zero-point_energy_above_the_free_gas's_eV": 0.04, "gas's_wavenumbers_per_cm": [60, 70, 80, 180, 320, 2820], "gas's_bonds_Å": [1.289], "nearest_contacts_Å": "H···O 2.15, H···O 2.47, H···Si 3.02, H···O 3.06, H···O 3.16, H···Si 3.19", "gas's_Bader_charge": 0.01, "from_its_centre_to_the_untouched_film's_nearest_atom_Å": 3.31, "film's_largest_move_Å": "O 0.03", "film's_strain_energy_eV": 0.02, "film's_bonds_changed": "none", "gas's_atoms_from_its_centre_Å": "Cl 0.00 -0.03 -0.01; H -0.06 1.22 0.28", "film's_atoms_within_4_Å_of_that_centre": "O -0.29 3.25 -0.41; O 0.48 -1.81 2.87; O -2.31 -1.41 2.12; O 3.04 1.62 -0.18; O 1.91 -0.92 -2.79; O -2.27 2.12 -1.64; O -2.41 -0.32 -2.53; O 1.75 1.61 -2.60; O 0.69 2.99 1.83; Si -1.03 -2.34 2.54; O -0.96 -3.48 1.33; Si 1.46 0.39 -3.63; Si -3.30 0.94 -1.96; O -0.07 -0.01 -3.99; Si 2.80 2.35 -1.62"}}, "cell 5": {"energy_above_the_free_gas_eV": {"r²SCAN+rVV10": -0.49, "rev-vdW-DF2": -0.48, "PBE0-D3(BJ)": -0.48, "r²SCAN": -0.25}, "r²SCAN+rVV10": {"zero-point_energy_above_the_free_gas's_eV": 0.04, "gas's_wavenumbers_per_cm": [30, 40, 80, 280, 360, 2820], "gas's_bonds_Å": [1.289], "nearest_contacts_Å": "H···O 2.17, H···Si 3.04, H···O 3.19, Cl···O 3.30, H···Si 3.56, H···O 3.59", "gas's_Bader_charge": 0.01, "from_its_centre_to_the_untouched_film's_nearest_atom_Å": 3.29, "film's_largest_move_Å": "O 0.26", "film's_strain_energy_eV": 0.02, "film's_bonds_changed": "none", "gas's_atoms_from_its_centre_Å": "Cl -0.01 -0.03 0.01; H 0.41 1.08 -0.48", "film's_atoms_within_4_Å_of_that_centre": "O 1.30 3.02 -0.07; O -1.72 -2.16 1.87; O 2.08 1.71 2.17; O -3.26 -0.02 1.77; O -3.27 -1.76 -0.28; O -3.23 1.86 0.00; Si 1.48 3.08 1.56; Si -3.15 -1.56 1.32; O -0.01 1.14 3.60; O -2.07 2.25 2.41; Si -3.24 1.57 1.59; Si 1.62 0.92 3.50; O 1.32 -2.32 -2.93"}}}, "notes_on_the_results": {"doubts": ["The gas broke up or bonded to the film in 63 of the learned potential's 824 relaxations to a site. Those runs are left out. Many starts force it into tight places, so that share isn't a likelihood. Such a reaction could hold it more tightly, or carry it through in another form."]}, "run_times": ["r²SCAN+rVV10 relaxation and vibrations of the free gas, in VASP (2 atoms): 303 s on 16 vCPUs (Intel Xeon).", "single points in r²SCAN+rVV10, then rev-vdW-DF2, then r²SCAN, then PBE0-D3(BJ), in VASP, 16 runs (2 to 118 atoms): 176 to 2,079 s each on 16 vCPUs (AMD EPYC, Intel Xeon).", "r²SCAN+rVV10 relaxation of the film alone, in VASP, 9 runs (116 atoms): 166 to 596 s each on 16 vCPUs (AMD EPYC, Intel Xeon).", "the search for sites and paths with the learned potential PET-MAD-S 1.6, 5 runs (118 atoms): 2,435 to 5,614 s each on 16 vCPUs (AMD EPYC).", "r²SCAN+rVV10 relaxation of the gas at a site, in VASP, 19 runs (118 atoms): 158 to 860 s each on 16 vCPUs (AMD EPYC, Intel Xeon).", "r²SCAN+rVV10 search for the saddle at a top, in VASP, 16 runs (118 atoms): 253 to 4,726 s each on 16 vCPUs (AMD EPYC, Intel Xeon).", "r²SCAN+rVV10 relaxations from both sides of the highest top, in VASP, 5 runs (118 atoms): 855 to 1,778 s each on 16 vCPUs (AMD EPYC, Intel Xeon).", "single points in r²SCAN+rVV10, in VASP, 10 runs (116 atoms): 230 to 463 s each on 16 vCPUs (AMD EPYC, Intel Xeon).", "r²SCAN+rVV10 vibrations of the gas in the held film, in VASP, 10 runs (118 atoms): 487 to 1,197 s each on 16 vCPUs (AMD EPYC, Intel Xeon)."]}